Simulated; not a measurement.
{"formula": "Sr2CaTi3O9", "space_group": "P4/mmm", "property": "band gap", "method": {"name": "HSE06, without phonons or spin–orbit coupling, but for the values that name the coupling", "program": "dft", "known_error": "In our tests on 25 oxides of early transition metals to which it gave 2 to 4 eV, HSE06 missed the measured gap, mostly an edge of absorption, by 0.4 eV on average, and was usually too wide."}, "structure": {"cell": {"a": 3.889, "c": 11.664}, "sites": [["Sr", "2g", 0, 0, 0.3318], ["Ca", "1a", 0, 0, 0], ["Ti", "1d", 0.5, 0.5, 0.5], ["Ti", "2h", 0.5, 0.5, 0.1638], ["O", "1c", 0.5, 0.5, 0], ["O", "2e", 0, 0.5, 0.5], ["O", "2h", 0.5, 0.5, 0.3321], ["O", "4i", 0, 0.5, 0.1622]], "relaxed_in": "r²SCAN", "starting_structure": "a calculated one from the Materials Project"}, "values": {"band_gap_eV": 3.35, "gap_type": "indirect", "valence_top_at": "A", "conduction_bottom_at": "Γ", "least_direct_gap_eV": 3.78, "least_direct_gap_at": "Γ", "band_gap_with_spin_orbit_eV": 3.33}, "ground_state": {"method": "r²SCAN", "program": "dft", "energy_above_hull_meV_per_atom": 23, "band_gap_eV": 2.28, "magnetic_order": "none"}, "notes_on_the_results": {"notes": ["The gap with spin–orbit coupling is HSE06's, less the 0.02 eV that the coupling takes from the gap in r²SCAN on this structure.", "The remaining notes are on the crystal's structure and ground state.", "Another structure of this formula, one from the Materials Project in space group Pm, lies 11 meV per atom below the crystal."]}, "run_times": {"this_property": ["HSE06 single point with band energies (15 atoms, 50 k-points, bands at 4 k-points): 15 s on 16 vCPUs (AMD EPYC).", "r²SCAN+SOC single point with band energies (15 atoms, 50 k-points, with a search for the band edges over many further k-points): 11 s on 16 vCPUs (AMD EPYC).", "Together these used 6.9 vCPU-minutes.", "Of these, the runs added for a study of the band edges with spin–orbit coupling (methods run: r²SCAN+SOC) used 2.9 vCPU-minutes.", "A calculation may also rest on runs that weren't added for it."]}}